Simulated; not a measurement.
{"formula": "TlPa2Cl8", "space_group": "P-1", "property": "electric field gradients and quadrupole couplings", "method": {"name": "r²SCAN+rVV10", "program": "dft", "known_error": "In our tests on 74 crystals, none a known magnet or with a U, 83 quadrupole couplings lay typically 10% from the measured ones, but small ones can be far off, and in four salts with nearly degenerate d orbitals Fe's Mössbauer splittings were mostly 1.6 to 3 times too large."}, "notes": ["The gradients are for atoms at rest. Vzz is the tensor's principal value of largest size. A coupling is the size of eQVzz/h, for the isotope's tabulated quadrupole moment Q (Stone, IAEA, INDC(NDS)-0833, 2021). A site's number counts its element's sites in the structure's order.", "Spin–orbit coupling is left out, which can move the gradients at and beside Tl and Pa. In our tests it moved some heavy elements' by next to nothing, and Bi's in Bi₂Se₃ by over half.", "We haven't compared a gradient at Tl with measurement, so the known error doesn't cover it.", "The gradients are those of the magnetic state, whose order, uneven filling of the orbitals or slight distortion can give a site a gradient or an asymmetry that the structure's symmetry forbids. Where it makes a site's atoms differ, the largest is given. An NQR line leaves out the hyperfine field of that order, which would split it.", "The remaining notes are on the crystal's structure and ground state.", "Few compounds of Pa have been made, so a missing competing phase is likelier than usual.", "A partly filled 5f shell has several states in r²SCAN, and a calculation can end in one that is up to 0.1 eV per atom above the lowest, with another gap and another ranking of the magnetic orders. An order of the 5f electrons can distort a crystal far more here than it really does: in our tests it strained a cubic one by 3.5%.", "r²SCAN+rVV10 can give a metal moments that are too large, or that the real one lacks, and can choose the wrong order."], "caution": "Some of these results are doubtful; see the notes after them.", "structure": {"cell": {"a": 5.468, "b": 7.193, "c": 7.939, "alpha": 111.03, "beta": 93.81, "gamma": 97.17}, "sites": [["Tl", "1a", 0, 0, 0], ["Pa", "2i", 0.4951, 0.3283, 0.6884], ["Cl", "2i", 0.009, 0.6983, 0.2203], ["Cl", "2i", 0.2178, 0.3746, 0.4046], ["Cl", "2i", 0.3462, 0.9282, 0.6397], ["Cl", "2i", 0.4692, 0.706, 0.9572]], "relaxed_in": "r²SCAN+rVV10", "starting_structure": "a calculated one from the Alexandria database"}, "values": {"sites": {"Tl": {"Vzz_1e21_V_per_m2": -5.24, "asymmetry": 0.41}, "Pa": {"Vzz_1e21_V_per_m2": null}, "Cl1": {"Vzz_1e21_V_per_m2": 7.84, "asymmetry": 0.46, "Vzz_axis": "along a", "isotope": "35Cl", "quadrupole_coupling_size_MHz": 15.5, "highest_NQR_line_MHz": 8.01}, "Cl2": {"Vzz_1e21_V_per_m2": -5.87, "asymmetry": 0.67, "Vzz_axis": "at 78° to its shortest bond (to Pa)", "isotope": "35Cl", "quadrupole_coupling_size_MHz": 11.6, "highest_NQR_line_MHz": 6.23}, "Cl3": {"Vzz_1e21_V_per_m2": -5.15, "asymmetry": 0.9, "Vzz_axis": "at 87° to its shortest bond (to Pa)", "isotope": "35Cl", "quadrupole_coupling_size_MHz": 10.2, "highest_NQR_line_MHz": 5.73}, "Cl4": {"Vzz_1e21_V_per_m2": 3.9, "asymmetry": 0.85, "Vzz_axis": "at 31° to its shortest bond (to Pa)", "isotope": "35Cl", "quadrupole_coupling_size_MHz": 7.71, "highest_NQR_line_MHz": 4.3}}}, "ground_state": {"method": "r²SCAN+rVV10", "program": "dft", "energy_above_hull_meV_per_atom": 0, "magnetic_order": "ferromagnetic", "kind_of_order_is_decided_in_this_method": false}, "notes_on_the_results": {"notes": ["In 10²¹ V/m², Vzz comes out as −10.9 (asymmetry 0.73) at Pa. That isn't given as a value, since the f shell may be partly filled, and this calculation can't be relied on for which of its orbitals are filled.", "By Löwdin's projections, Cl1's p orbital along the axis of Vzz holds 1.70 electrons, and the two across it 1.84 each on average; Cl2's p orbital along the axis of Vzz holds 1.84 electrons, and the two across it 1.75 each on average; Cl3's p orbital along the axis of Vzz holds 1.85 electrons, and the two across it 1.75 each on average. These counts move charge from anions to cations, so they compare only between sites with like neighbours, and to about 0.03 electron. In our tests an imbalance of under 0.2 electron followed the gradient poorly.", "At Tl, a coarser mesh of k-points may change the gradient by up to a quarter, or by 0.04 × 10²¹ V/m² where it is small.", "Where the asymmetry is near 1, Vzz's sign and axis say little.", "The remaining notes are on the crystal's structure and ground state.", "The crystal's relaxation began in space group C2/m with 11 atoms in the primitive cell, and didn't keep that symmetry.", "The ground state's moments on protactinium are the spins alone, without the orbital moments that spin–orbit coupling brings. The real moments on protactinium, and their order, may be quite different, or they may vanish.", "The magnetic order is undecided, since the lowest states are too close to rank with confidence.", "r²SCAN puts the filled 5f levels of protactinium too high and the empty ones too low, which can close a gap, and then makes its magnetic order unreliable. Such salts are usually insulators, so the real crystal may well have a gap."]}, "run_times": {"this_property": ["r²SCAN+rVV10 single point with electric field gradients, 2 runs (22 atoms, spin-polarised): 9.3 min (162 k-points) and 17 min (336 k-points) on 16 vCPUs (Intel Xeon).", "r²SCAN+rVV10 single point (22 atoms, 162 k-points, spin-polarised): 3.0 min on 16 vCPUs (AMD EPYC).", "Together these used 7.8 vCPU-hours."]}}